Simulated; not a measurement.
{"formula": "CaAcInBr6", "space_group": "P-31c", "property": "orbital make-up of the electronic states", "method": {"name": "r²SCAN+rVV10, with Löwdin's projections of the states", "program": "our DFT code", "known_error": "In our tests on 61 crystals, our DFT code and VASP agreed within 0.05 eV on a centre and 1 point on a share nine times in ten, but another choice of orbitals often changes a share by 10 to 60% of itself, and typically moves a centre by 0.1 eV, or by 0.3 for an early metal's d and 0.7 for a metal's p."}, "notes": ["Our DFT code projects the states on free atoms' orbitals, made orthogonal by Löwdin's method, and our own script averages over energy, so counts and shares are approximate.", "A shell's centre is the mean energy of the middle 80% of its filled states, over all its element's atoms, and its marks are the means around their 10% and 90% points. Its count includes its share of the bonds, so a formally empty shell has one too.", "Energies are from the valence-band top, and states are counted down to −12 eV, or −17 for In 5s, In 5p, Ac 6d and Br 4p. A shell may have gaps between its marks, so its centre is a mean and needn't be a level. Weight in a distant band can pull a mark far out, and the centre too.", "The shares of the highest filled and the lowest empty state are means over any states that are degenerate with them. Those within 0.3 eV can differ, since a flatter band nearby can outweigh that state.", "The rest of the states lies in shells that aren't named, such as most elements' outer s, or in no orbital, as between the atoms. Most metals' empty p shells aren't projected on, so their neighbours' counts and shares take in part of that weight.", "The empty d shell of Ca is projected on for the shares, and not for the counts.", "The d shells of Ca and Ac are wide enough to take in part of the neighbours' states, so their weight in the filled states can be too high.", "The f shell of Ac is empty in the free atom, so its count is mixed in from other states, and its weight in the filled states depends much on the projection.", "These states are calculated without spin–orbit coupling, which would split Br 4p and In 5p.", "The remaining notes are on the crystal's structure and ground state.", "The gap of a halide in r²SCAN+rVV10 is typically 25 to 35% too narrow, by our tests."], "structure": {"cell": {"a": 7.686, "c": 13.386}, "sites": [["Ca", "2c", "1/3", "2/3", 0.25], ["In", "2b", 0, 0, 0], ["Ac", "2d", "2/3", "1/3", 0.25], ["Br", "12i", 0.015, 0.3705, 0.1262]], "relaxed_in": "r²SCAN+rVV10", "starting_structure": "a calculated one from the Alexandria database"}, "values": {"filled_shells": {"In 5s": {"electrons_per_atom": 2.0, "centre_eV": -2.2, "lower_mark_eV": -4.3, "upper_mark_eV": -0.3}, "In 5p": {"electrons_per_atom": 0.8, "centre_eV": null, "lower_mark_eV": null, "upper_mark_eV": -2.1}, "Ac 6d": {"electrons_per_atom": 1.6, "centre_eV": null, "lower_mark_eV": null, "upper_mark_eV": -1.9}, "Ac 5f": {"electrons_per_atom": 0.4, "centre_eV": -2.17, "lower_mark_eV": -3.2, "upper_mark_eV": -1.4}, "Br 4p": {"electrons_per_atom": 5.5, "centre_eV": -2.38, "lower_mark_eV": -3.4, "upper_mark_eV": -1.6}}, "shares_within_0.3_eV_of_the_valence_band_top_percent": {"Br 4p": 48, "In 5s": 46, "Ac 5f": 1, "Ac 6d": 1, "Ca 3d": 1, "the rest": 3}, "shares_within_0.3_eV_of_the_conduction_band_bottom_percent": {"Ac 6d": 39, "In 5p": 36, "Ca 3d": 11, "Br 4p": 4, "Ac 5f": 1, "the rest": 9}, "shares_of_the_highest_filled_state_percent": {"Br 4p": 53, "In 5s": 44, "Ac 5f": 1, "the rest": 2}, "shares_of_the_lowest_empty_state_percent": {"In 5p": 43, "Ac 6d": 36, "Ca 3d": 10, "Br 4p": 2, "Ac 5f": 1, "the rest": 7}}, "ground_state": {"method": "r²SCAN+rVV10", "program": "our DFT code", "energy_above_hull_meV_per_atom": 93, "magnetic_order": "none"}, "notes_on_the_results": {"notes": ["Part of In 5p lies far down, among the s bands, which pull its lower mark down to −14.7 eV, and can pull its centre too, which comes out at −4.69 eV, so neither is given as a value.", "Part of Ac 6d lies far down, among the s bands, which pull its lower mark down to −14.6 eV, and can pull its centre too, which comes out at −4.49 eV, so neither is given as a value."]}, "run_times": {"this_property": ["Our DFT code, r²SCAN+rVV10 single point with density of states, 2 runs (18 atoms, 48 k-points, 405-point k-mesh for the density of states): 69 to 74 s each on 16 vCPUs (Intel Xeon).", "Of these, the runs added for the analysis of the shells (methods run: r²SCAN+rVV10) used 18 vCPU-minutes.", "Of these, the runs added for the analysis of the band edges (methods run: r²SCAN+rVV10) used 20 vCPU-minutes.", "A calculation may also rest on runs that weren't added for it."]}}